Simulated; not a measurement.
{"formula": "Tm2NiSn6", "space_group": "Cmmm", "property": "Bader charges", "method": {"name": "r²SCAN, with Bader's analysis of the density", "program": "our DFT code", "known_error": "In our tests on ten compounds of lanthanides with 4f in the core, our DFT code's charge on the lanthanide was 0.03 to 0.08 e higher than VASP's, and no other element's differed by more."}, "notes": ["Sites are numbered by element in the order of the structure's list, and are given only where an element's atoms differ by 0.05 e or more.", "A Bader charge is not an oxidation state: in a salt it's usually smaller, and in an alloy it also counts how the atoms share the space.", "Our own script averages the atoms' charges, and gives any maximum of the density on a bond between two like atoms of a non-metal or metalloid to those atoms.", "Electrons between the atoms, as in an electride, count as an atom's unless the density has a maximum there.", "The values leave out spin–orbit coupling.", "The remaining notes are on the crystal's structure and ground state.", "Tm is calculated as trivalent, with its 4f electrons held in the core, so their moment and levels are left out. Its PAW file is pslibrary's, regenerated with an added f projector that was set by agreement with VASP.", "The ground state's values with spin–orbit coupling are our DFT code's without it, plus the changes that VASP finds in r²SCAN, since our DFT code can't add it with our PAW files that hold 4f electrons in the core."], "structure": {"cell": {"a": 4.307, "b": 22.588, "c": 4.363}, "sites": [["Tm", "4i", 0, 0.1765, 0], ["Ni", "2c", 0.5, 0, 0.5], ["Sn", "4i", 0, 0.4309, 0], ["Sn", "4j", 0, 0.0699, 0.5], ["Sn", "4j", 0, 0.2942, 0.5]], "relaxed_in": "r²SCAN", "starting_structure": "a calculated one from the Materials Project"}, "values": {"mean_charges_e": {"Tm": 1.47, "Ni": -0.53, "Sn": -0.4}, "charges_of_unlike_sites_e": {"Sn1": -0.13, "Sn2": -0.12, "Sn3": -0.95}, "mean_basin_volumes_Å3": {"Tm": 17.3, "Ni": 15.0, "Sn": 27.1}}, "ground_state": {"method": "r²SCAN", "program": "our DFT code", "energy_above_hull_meV_per_atom": 0, "magnetic_order_without_4f_moments": "none"}, "run_times": {"this_property": ["Our DFT code, r²SCAN single point with Bader charges (9 atoms, 480 k-points): 39 s on 4 vCPUs (AMD EPYC)."]}}